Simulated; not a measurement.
{"formula": "Zr3Cu2Zn4", "space_group": "Cccm", "property": "orbital make-up of the electronic states", "method": {"name": "r²SCAN, with Löwdin's projections of the states", "program": "our DFT code", "known_error": "In our tests on 61 crystals, our DFT code and VASP agreed within 0.05 eV on a centre and 1 point on a share nine times in ten, but another choice of orbitals often changes a share by 10 to 60% of itself, and typically moves a centre by 0.1 eV, or by 0.3 for an early metal's d and 0.7 for a metal's p."}, "notes": ["Our DFT code projects the states on free atoms' orbitals, made orthogonal by Löwdin's method, and our own script averages over energy, so counts and shares are approximate.", "A shell's centre is the mean energy of the middle 80% of its filled states, over all its element's atoms, and its marks are the means around their 10% and 90% points. Its count includes its share of the bonds, so a formally empty shell has one too.", "In our tests against measurement (in arXiv:1505.05245 and arXiv:2007.11150), r²SCAN put the d states of Zn and Cd 1.6 to 3.2 eV too high.", "Energies are from the Fermi level, and states are counted down to −12 eV, or −17 for Zr 4d and Zn 3d. A shell may have gaps between its marks, so its centre is a mean and needn't be a level. Weight in a distant band can pull a mark far out, and the centre too.", "Densities of states are of both spins, and are converged to about 5%, except beside narrow peaks and in dips. Those at the Fermi level are averaged over about 0.1 eV, so beside a steep edge they take in its tail.", "The rest of the states lies in shells that aren't named, such as most elements' outer s, or in no orbital, as between the atoms. Most metals' empty p shells aren't projected on, so their neighbours' counts and shares take in part of that weight."], "caution": "The crystal's structure or ground state is in some doubt; see the notes after the results.", "values": {"filled_shells": {"Zr 4d": {"electrons_per_atom": 3.5, "centre_eV": -1.9, "lower_mark_eV": -5.3, "upper_mark_eV": -0.2}, "Cu 3d": {"electrons_per_atom": 9.7, "centre_eV": -3.18, "lower_mark_eV": -3.9, "upper_mark_eV": -2.4}, "Zn 3d": {"electrons_per_atom": 9.9, "centre_eV": -7.28, "lower_mark_eV": -7.7, "upper_mark_eV": -6.9}}, "states_at_the_fermi_level_per_eV_per_atom": 0.73, "mean_states_per_eV_per_atom_in_ranges_from_the_fermi_level": {"−1.5 to 0 eV": 0.68, "−0.3 to 0 eV": 0.84, "0 to 0.3 eV": 0.69, "0 to 1.5 eV": 0.46}, "shares_at_the_fermi_level_percent": {"Zr 4d": 61, "Cu 3d": 5, "Zn 3d": 1, "the rest": 33}, "states_at_the_fermi_level_per_eV_per_atom_of_its_element": {"Zr 4d": 1.34, "Cu 3d": 0.16, "Zn 3d": 0.02}}, "structure": {"cell": {"a": 7.414, "b": 12.843, "c": 6.229}, "sites": [["Zr", "4a", 0, 0, 0.25], ["Zr", "8h", 0, 0.3284, 0.25], ["Cu", "8l", 0.1678, 0.1663, 0], ["Zn", "8l", 0.1652, 0.4984, 0], ["Zn", "8l", 0.1662, 0.8349, 0]], "relaxed_in": "r²SCAN", "starting_structure": "a calculated one from the Alexandria database"}, "ground_state": {"method": "r²SCAN", "program": "our DFT code", "energy_above_hull_meV_per_atom": 65, "magnetic_order": "ferrimagnetic", "kind_of_order_is_decided_in_this_method": false}, "notes_on_the_results": {"notes": ["Within 1.5 eV of the Fermi level the density of states, per eV and atom and averaged over about 0.1 eV, is highest (0.89) at −0.15 eV. It stays above half of that from −1.63 to +0.68 eV, which reaches beyond those 1.5 eV. Within 1.5 eV of the Fermi level it is lowest (0.24) at +1.05 eV.", "The remaining notes are on the crystal's structure and ground state.", "The crystal lies 65 meV per atom above another structure of this formula, one from our own calculations in space group P-6.", "The magnetic order is undecided, since the lowest states are too close to rank with confidence. DFT often gives a metal weak moments that the real one lacks, so this one's may not be real."]}, "run_times": {"this_property": ["Our DFT code, r²SCAN single point with density of states (18 atoms, 6×6×6 k-mesh, 1,100-point k-mesh for the density of states, spin-polarised): 3.0 min on 16 vCPUs (Intel Xeon)."]}}